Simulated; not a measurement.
{"formula": "Rb2Li2ThO4", "space_group": "C2/m", "property": "Bader charges", "method": {"name": "r²SCAN, with Bader's analysis of the density", "program": "our DFT code", "known_error": "In our tests on over 100 crystals, our DFT code's and VASP's mean charges of an element differed by 0.01 e in the median, and by about 0.3 e at most, in perchlorates, where our DFT code's match a calculation with all the electrons."}, "notes": ["Sites are numbered by element in the order of the structure's list, and are given only where an element's atoms differ by 0.05 e or more.", "A Bader charge is not an oxidation state: in a salt it's usually smaller, and in an alloy it also counts how the atoms share the space.", "Our own script averages the atoms' charges, and gives any maximum of the density on a bond between two like atoms of a non-metal or metalloid to those atoms.", "The values leave out spin–orbit coupling.", "The remaining notes are on the crystal's structure and ground state.", "The gap in r²SCAN is typically 20 to 30% too narrow, by our tests.", "With spin–orbit coupling a gap in r²SCAN is usually too narrow, so it needn't be nearer the real one than the gap without."], "structure": {"cell": {"a": 12.784, "b": 3.624, "c": 6.733, "beta": 111.45}, "sites": [["Rb", "4i", 0.1429, 0, 0.577], ["Li", "4i", 0.3153, 0, 0.0203], ["Th", "2a", 0, 0, 0], ["O", "4i", 0.1935, 0, 0.1246], ["O", "4i", 0.4797, 0, 0.2065]], "relaxed_in": "r²SCAN", "starting_structure": "a calculated one from the Alexandria database"}, "values": {"mean_charges_e": {"Rb": 0.81, "Li": 0.88, "Th": 2.61, "O": -1.5}, "charges_of_unlike_sites_e": {"O1": -1.54, "O2": -1.45}, "mean_basin_volumes_Å3": {"Rb": 24.9, "Li": 3.0, "Th": 18.2, "O": 17.8}}, "ground_state": {"method": "r²SCAN", "program": "our DFT code", "energy_above_hull_meV_per_atom": 17, "magnetic_order": "none"}, "run_times": {"this_property": ["Our DFT code, r²SCAN single point with Bader charges (9 atoms, 288 k-points): 21 s on 4 vCPUs (Intel Xeon)."]}}